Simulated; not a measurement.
{"formula": "Ag5Fe2F12", "space_group": "C2/m", "property": "electric field gradients and quadrupole couplings", "method": {"name": "r²SCAN+U (U = 2.5 eV on Fe)", "program": "dft", "known_error": "In our tests on 74 crystals, none a known magnet or with a U, 83 quadrupole couplings lay typically 10% from the measured ones, but small ones can be far off, and in four salts with nearly degenerate d orbitals Fe's Mössbauer splittings were mostly 1.6 to 3 times too large."}, "notes": ["The gradients are for atoms at rest. Vzz is the tensor's principal value of largest size. A site's number counts its element's sites in the structure's order.", "The gradients are those of the magnetic state, whose order, uneven filling of the orbitals or slight distortion can give a site a gradient or an asymmetry that the structure's symmetry forbids. Where it makes a site's atoms differ, the largest is given.", "The remaining notes are on the crystal's structure and ground state.", "r²SCAN+U can choose the wrong magnetic order, or give one to a crystal that really has none."], "caution": "The crystal's structure or ground state is in some doubt; see the notes after the results.", "values": {"sites": {"Ag1": {"Vzz_1e21_V_per_m2": -11.1, "asymmetry": 0.33, "Vzz_axis": "along c"}, "Ag2": {"Vzz_1e21_V_per_m2": 5.7, "asymmetry": 0.59, "Vzz_axis": "at 64° to its shortest bond (to F)"}, "Ag3": {"Vzz_1e21_V_per_m2": 4.91, "asymmetry": 0.01, "Vzz_axis": "at 67° to its shortest bond (to F)"}, "Fe": {"Vzz_1e21_V_per_m2": -8.52, "asymmetry": 0.72}, "F1": {"Vzz_1e21_V_per_m2": -7.64, "asymmetry": 0.63}, "F2": {"Vzz_1e21_V_per_m2": -5.31, "asymmetry": 0.79}, "F3": {"Vzz_1e21_V_per_m2": 9.98, "asymmetry": 0.24}, "F4": {"Vzz_1e21_V_per_m2": 6.33, "asymmetry": 0.2}}}, "structure": {"cell": {"a": 12.744, "b": 6.133, "c": 7.426, "beta": 108.82}, "sites": [["Ag", "2a", 0, 0, 0], ["Ag", "4i", 0.2891, 0, 0.0987], ["Ag", "4i", 0.3011, 0, 0.6925], ["Fe", "4h", 0, 0.2512, 0.5], ["F", "4i", 0.0042, 0, 0.669], ["F", "4i", 0.4966, 0, 0.3227], ["F", "8j", 0.1317, 0.2344, 0.0583], ["F", "8j", 0.1553, 0.2645, 0.5774]], "relaxed_in": "r²SCAN+U (U = 2.5 eV on Fe)", "starting_structure": "a calculated one from the Alexandria database"}, "ground_state": {"method": "r²SCAN+U", "program": "dft", "energy_above_hull_meV_per_atom": 52, "magnetic_order": "antiferromagnetic"}, "notes_on_the_results": {"notes": ["By Löwdin's projections, Ag1's d orbitals hold 9.47 electrons, and dxy + dx²−y² − (dxz + dyz)/2 − dz² is −0.46, with z along the axis of Vzz; Ag2's d orbitals hold 9.92 electrons, and dxy + dx²−y² − (dxz + dyz)/2 − dz² is −0.01, with z along the axis of Vzz; Ag3's d orbitals hold 9.93 electrons, and dxy + dx²−y² − (dxz + dyz)/2 − dz² is 0.00, with z along the axis of Vzz. These counts move charge from anions to cations, so they compare only between sites with like neighbours, and to about 0.03 electron. A positive imbalance makes Vzz more positive, but uneven p orbitals, which aren't counted, often outweigh it.", "The remaining notes are on the crystal's structure and ground state.", "The crystal has moments on Ag, which has no U, and in our tests on such compounds the gap in r²SCAN+U was typically a third of HSE06's."]}, "run_times": {"this_property": ["r²SCAN+U single point with electric field gradients (38 atoms, 90 k-points, spin-polarised): 92 s on 16 vCPUs (AMD EPYC).", "r²SCAN+U single point (38 atoms, 90 k-points, spin-polarised): 2.3 min on 16 vCPUs (AMD EPYC).", "Together these used 62 vCPU-minutes."]}}